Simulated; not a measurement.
{"formula": "SrAu11Ge", "space_group": "C2/m", "property": "optical response and colour of a metal", "method": {"name": "r²SCAN", "program": "dft", "known_error": "In our tests on 21 metals, its reflectance near 633 nm missed the measured one by 4 percentage points in the median, but by 19 to 28 in copper, TiN and AuAl₂, and in an earlier test by 38 in VN."}, "notes": ["The spectrum is that of independent particles, without local fields or spin–orbit coupling. The free electrons' damping isn't calculated, but taken as 0.1 eV. The transitions between bands are smeared by 0.1 eV, and their lifetimes, which would smooth peaks and dips, are left out.", "A reflectance is a flat surface's at normal incidence, and the colour is that of its mirror reflection in daylight. They and ε are means over polarisations. The film is free-standing and has that mean ε, and the sunlight is AM1.5G. The sphere is far smaller than the wavelength, and a value for a range is a mean over photon energy.", "r²SCAN puts the filled d bands of Au too high, so any transitions from them begin too low, in a true metal by some tenths of an eV.", "The lowest plasmon is taken as the first energy at which ε₁ rises through zero with an ε₂ under 2, or under 5 if that zero is sharp."], "values": {"unscreened_plasma_energy_of_free_electrons_eV": 4.68, "least_unscreened_plasma_energy_over_polarisations_eV": 4.34, "polarisation_of_plasmon_and_onset": "in the direction in which the crystal conducts best", "lowest_plasmon_eV": null, "interband_onset_eV": null, "reflectance_percent": {"450 nm": 51, "550 nm": 63, "633 nm": 68, "650 nm": 69}, "permittivity_at_633_nm": {"ε1": -11, "ε2": 13}, "interband_ε2": {"0.5 eV": 109, "0.75 eV": 71, "1 eV": 45, "1.25 eV": 32, "1.5 eV": 21, "2 eV": 13, "3 eV": 9.0, "5 eV": 5.2}, "plasmonic_quality_−ε1/ε2_at_633_nm": 0.82, "colour_CIELAB": {"L*": 83, "a*": 1, "b*": 11, "C*": 11}, "sunlight_absorbed_by_an_opaque_piece_percent": 31, "daylight_through_a_10_nm_film_percent": 34, "width_of_hyperbolic_range_eV": 0.0, "absorption_of_a_small_sphere_in_water_um2_per_um3": {"400 to 700 nm": 24, "700 to 1350 nm": 3.6}, "mean_interband_ε2_from_800_to_2500_nm": 51}, "structure": {"cell": {"a": 5.502, "b": 13.242, "c": 7.147, "beta": 104.87}, "sites": [["Sr", "2a", 0, 0, 0], ["Au", "2c", 0, 0, 0.5], ["Au", "4e", 0.25, 0.25, 0], ["Au", "8j", 0.0677, 0.3933, 0.2207], ["Au", "8j", 0.1224, 0.1829, 0.3474], ["Ge", "2d", 0, 0.5, 0.5]], "relaxed_in": "r²SCAN", "starting_structure": "a calculated one from the Alexandria database"}, "ground_state": {"method": "r²SCAN", "program": "dft", "energy_above_hull_meV_per_atom": 36, "magnetic_order": "none"}, "notes_on_the_results": {"notes": ["The free electrons' plasma energy is 4.68 eV (5.1 at 26° from c, 4.5 along b and 4.3 at 41° from a). The plasmon is given for light polarised in the direction in which the crystal conducts best. That polarisation's ε₁ first rises through zero at 5.98 eV, but with an ε₂ of 4.0 that is too damped to count as a plasmon. With such a loss a zero counts only if its width is under a fifth of its energy, and this one's width is more than that energy. That polarisation has no plasmon up to 22 eV.", "For light polarised in the direction in which the crystal conducts best, the ε₂ of the transitions between bands is already over 1 at 0.3 eV, the lowest energy that is looked at, so no onset is given.", "At 633 nm, depending on the polarisation, the reflectance runs from 63 to 72%, a contrast of 10 points by the unrounded values.", "The absorption of a small sphere of it in water has no strong, clear peak between 0.5 and 5 eV, but rises to 81 μm² per μm³ by 5 eV. The sphere's plasmon needs ε₁ near −3.5 and a small ε₂.", "From 5.94 eV to 6.36 eV, ε₁ is negative for one polarisation and positive for another. But to count as hyperbolic it has to be larger in size than ε₂ in both, and no such range is 0.05 eV wide. Within that stretch it comes nearest at 6.16 eV, where ε is −0.22 + 3.8i at 27° from a and 0.24 + 4.0i at 12° from c."]}, "run_times": {"this_property": ["r²SCAN single point with independent-particle optics (13 atoms, 240 k-points, 196 bands, k·p interpolation between the k-points): 49 s on 16 vCPUs (AMD EPYC)."]}}